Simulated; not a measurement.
{"formula": "SnTe2", "space_group": "R-3m", "property": "electric field gradients and quadrupole couplings", "method": {"name": "r²SCAN+rVV10", "program": "dft", "known_error": "In our tests on 74 crystals, 83 quadrupole couplings of various elements lay typically 10% from the measured ones, and within 25% four times in five, though small ones can be far off."}, "notes": ["The gradients are for atoms at rest. Vzz is the tensor's principal value of largest size. A site's number counts its element's sites in the structure's order.", "Spin–orbit coupling is left out, which can move the gradients at and beside Sn and Te. In our tests it moved some heavy elements' by next to nothing, and Bi's in Bi₂Se₃ by over half."], "caution": "Some of these results are doubtful; see the notes after them.", "structure": {"cell": {"a": 4.181, "c": 37.547}, "sites": [["Sn", "6c", 0, 0, 0.0811], ["Te", "6c", 0, 0, 0.2061], ["Te", "6c", 0, 0, 0.3679]], "relaxed_in": "r²SCAN+rVV10", "starting_structure": "a calculated one from the Open Quantum Materials Database"}, "values": {"sites": {"Sn": {"Vzz_1e21_V_per_m2": 1.49, "asymmetry": 0.0, "Vzz_axis": "along c"}, "Te1": {"Vzz_1e21_V_per_m2": -3.6, "asymmetry": 0.0}, "Te2": {"Vzz_1e21_V_per_m2": 3.58, "asymmetry": 0.0}}}, "ground_state": {"method": "r²SCAN+rVV10", "program": "dft", "energy_above_hull_meV_per_atom": 49, "magnetic_order": "none"}, "notes_on_the_results": {"notes": ["At Sn, a coarser mesh of k-points changes the gradient by 6%.", "By Löwdin's projections, Sn's p orbital along the axis of Vzz holds 0.75 electrons, and the two across it 0.77 each on average. These counts move charge from anions to cations, so they compare only between sites with like neighbours, and to about 0.03 electron. In our tests an imbalance of under 0.2 electron followed the gradient poorly.", "At Te1 and Te2, a coarser mesh of k-points may change the gradient by up to a quarter, or by 0.04 × 10²¹ V/m² where it is small.", "The remaining notes are on the crystal's structure and ground state.", "Another structure of this formula, one built by analogy with a form of SnS₂, in space group P6_3mc, lies 6 meV per atom below the crystal."]}, "run_times": {"this_property": ["r²SCAN+rVV10 single point with electric field gradients, 2 runs (6 atoms): 10 s (1,024 k-points) and 19 s (2,700 k-points) on 16 vCPUs (Intel Xeon).", "r²SCAN+rVV10 single point (6 atoms, 578 k-points): 41 s on 4 vCPUs (Intel Xeon).", "Together these used 10 vCPU-minutes."]}}